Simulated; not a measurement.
{"material": "amorphous As₁₄Se₈₆", "family": "selector and phase-change alloys", "design": {"base": "Se", "second": "As", "second_percent": 14, "third": null, "third_percent": 0, "fourth": null, "fourth_percent": 0}, "nominal_atomic_percent": {"As": 14.0, "Se": 86.0}, "method": "One cell of this glass, which learned potentials quenched from the melt and DFT then relaxed. One cell's values scatter about the glass's. The melts were cooled under a load, which was chosen to bring six trial glasses near their measured densities. So fast a quench leaves more disorder than a real glass has, and the composition may really crystallise or unmix. VASP then calculated the cells in r²SCAN+rVV10 at one k-point, without spin. A cell counts as relaxed if no force is over 0.15 eV/Å. A learned potential proposes how the ions follow a strain or a field, and directions in which it slides are pinned. That can leave one cell's modulus a fifth too high. The moduli are Voigt's averages, an upper bound. Neighbours are counted within 0.4 Å of the sum of their covalent radii but not across four-membered rings, and their means are over the atoms. The mean bond length averages each kind of bond's median. The formation energy is from the elements' crystals and molecules, whose runs had their own cutoff and k-meshes, with no correction. The electrons' responses are plain r²SCAN's. The spectrum is of independent electrons on a finer mesh, with the empty bands raised by HSE06's shift. Tauc's line is fitted where α is 100,000 to 400,000 per cm. The index is at 1550 nm, from that spectrum alone. The index leaves out the defects' absorption, below the Tauc gap or under 0.25 eV in r²SCAN. A nearly gapless cell's index can be a fifth from the others'.", "check_against_measurements": {"summary": "Against measurements on chalcogenide films and glasses, this method's mean error, and its root-mean-square error in a change, were: density 3% low and 4% (32 cases, and 1 with no value); Young's modulus 14% low and 20% (32 cases); index 7% high and 11% (18 cases); dielectric constant κ 4% high and 24% (8 cases, and 2 with no value); Tauc gap 22% low and 29% (27 cases). Over amorphous materials of all sorts, they were 1% high and 2% for 50 bond lengths, and 1% high and 13% for 53 coordination numbers. Between like materials the Tauc gap did no better than predicting no change. There were too few cases to judge dielectric constant κ. No formation energy or thermal conductivity was compared.", "properties": {"density": {"bar": "met", "least_change_taken_as_resolved": "10%"}, "Young's modulus": {"bar": "missed, with an error in a change of 20%, against a bar of 13% and 44% for predicting no change", "least_change_taken_as_resolved": "22%"}, "refractive index": {"bar": "missed, with an error in a change of 11%, against a bar of 3.5% and 22% for predicting no change", "least_change_taken_as_resolved": "13%"}, "mean bond length": {"bar": "missed, with an error in a change of 2.7% among films, against a bar of 2% and 22% for predicting no change", "least_change_taken_as_resolved": "4%"}, "mean coordination number": {"bar": "missed, with an error in a change of 13% (15% among films), against a bar of 10% and 69% for predicting no change", "least_change_taken_as_resolved": "17%"}}, "failed": {"Tauc gap, between like materials": "an error in a change of 29%, against a bar of 9% and 24% for predicting no change"}}, "atoms_in_the_cell": {"As": 14, "Se": 86}, "density_g_per_cm3": 4.18, "youngs_modulus_gpa": 10.577, "mean_coordination": 2.14, "mean_bond_length_angstrom": 2.379, "formation_energy_ev_per_atom": 0.047, "static_dielectric_constant": 8.312, "refractive_index": 2.642, "tauc_gap_ev": 1.556, "bulk_modulus_gpa": 10.257, "shear_modulus_gpa": 3.982, "electronic_dielectric_constant": 6.861, "hse06_gap_between_levels_at_gamma_ev": 1.809, "failures": [], "structure_from_the_learned_potential": {"cubic_cell_side_angstrom": 14.38, "positions_angstrom": {"As": [[0.783, 1.847, 5.044], [6.259, 5.456, 9.423], [11.717, 13.948, 2.07], [2.795, 1.538, 12.041], [7.182, 8.791, 13.441], [7.888, 3.586, 13.402], [3.967, 9.963, 11.979], [2.047, 3.929, 8.066], [1.788, 4.119, 14.157], [14.146, 2.345, 10.366], [14.165, 7.281, 0.3], [12.713, 9.551, 10.884], [0.763, 8.587, 6.188], [7.479, 10.753, 5.875]], "Se": [[8.119, 9.647, 1.103], [3.909, 13.457, 10.44], [2.899, 10.283, 1.984], [0.818, 12.283, 12.083], [0.596, 5.852, 12.953], [2.979, 13.107, 4.905], [8.026, 1.634, 4.938], [1.726, 7.93, 4.073], [12.432, 6.24, 7.34], [4.252, 3.167, 7.391], [10.782, 6.778, 3.439], [11.727, 11.695, 11.457], [4.945, 4.062, 3.735], [1.142, 4.094, 5.826], [10.668, 7.061, 8.679], [9.554, 0.176, 1.138], [12.741, 0.438, 9.97], [4.936, 11.797, 9.167], [0.121, 12.099, 3.173], [7.752, 9.864, 8.966], [5.929, 13.093, 7.444], [5.666, 12.485, 0.957], [5.648, 1.823, 14.151], [6.835, 5.327, 12.288], [8.647, 3.967, 7.765], [6.735, 0.208, 12.762], [4.211, 8.694, 9.898], [9.775, 2.733, 12.095], [1.866, 2.06, 2.887], [12.699, 13.234, 14.379], [13.846, 7.089, 3.689], [5.754, 9.074, 6.286], [12.996, 2.49, 4.085], [12.407, 0.635, 7.649], [10.832, 9.421, 8.273], [9.238, 8.944, 12.229], [3.35, 12.358, 0.831], [3.147, 5.693, 1.05], [9.199, 12.845, 13.92], [2.191, 10.321, 7.053], [6.156, 10.785, 12.54], [4.245, 14.349, 6.472], [11.629, 6.025, 12.167], [4.196, 6.387, 10.339], [0.446, 1.351, 12.493], [13.869, 5.526, 9.082], [8.29, 11.791, 10.132], [1.027, 7.225, 9.44], [10.522, 3.388, 9.037], [14.014, 5.545, 1.988], [10.034, 10.85, 0.467], [3.687, 8.034, 13.408], [3.396, 1.018, 14.317], [8.198, 7.929, 10.414], [12.825, 10.661, 4.138], [4.09, 1.89, 3.552], [5.246, 3.248, 9.534], [10.499, 12.391, 9.609], [7.653, 1.366, 11.014], [0.503, 9.962, 11.897], [6.178, 13.252, 3.123], [7.64, 1.899, 7.236], [11.841, 7.469, 13.987], [10.14, 3.966, 1.976], [12.245, 2.983, 7.475], [8.82, 5.245, 0.46], [3.077, 3.912, 12.146], [4.5, 8.879, 1.058], [8.808, 9.585, 4.208], [1.625, 13.039, 10.024], [10.632, 8.323, 5.148], [13.105, 9.932, 8.541], [1.535, 1.714, 8.854], [2.219, 7.109, 7.404], [5.937, 11.066, 4.082], [9.621, 12.664, 4.426], [9.497, 4.811, 4.033], [5.849, 5.585, 6.936], [11.539, 11.958, 5.592], [11.78, 3.849, 13.017], [7.361, 7.378, 6.727], [10.123, 0.652, 4.684], [5.228, 4.748, 1.497], [1.263, 12.351, 6.296], [13.03, 1.609, 1.91], [14.242, 11.63, 0.917]]}}, "structure_relaxed_by_dft": {"cubic_cell_side_angstrom": 14.604, "positions_angstrom": {"As": [[0.963, 2.106, 4.952], [6.295, 5.697, 9.58], [12.308, 0.135, 2.178], [2.737, 1.959, 11.751], [7.453, 9.368, 13.96], [7.45, 3.91, 14.188], [4.122, 10.103, 12.398], [2.22, 3.937, 8.08], [1.756, 4.356, 14.491], [14.165, 2.37, 10.127], [14.0, 7.261, 0.159], [13.059, 9.656, 10.883], [0.899, 8.583, 6.222], [7.461, 10.872, 6.004]], "Se": [[8.414, 10.664, 1.172], [4.31, 13.234, 10.605], [2.92, 10.267, 1.995], [1.023, 12.37, 12.206], [0.929, 6.26, 13.245], [2.603, 13.336, 4.876], [8.31, 1.733, 4.978], [1.837, 7.966, 4.089], [12.4, 6.321, 7.41], [4.497, 3.118, 7.727], [10.936, 6.956, 3.676], [12.221, 11.856, 11.485], [5.009, 3.458, 3.634], [1.667, 4.276, 5.746], [10.744, 7.029, 8.904], [10.179, 0.328, 0.951], [13.192, 0.199, 9.987], [4.947, 12.118, 8.64], [14.597, 11.712, 3.086], [7.772, 10.093, 9.509], [5.606, 13.831, 7.18], [5.599, 12.624, 1.173], [5.5, 1.473, 14.001], [6.63, 5.344, 12.633], [8.776, 4.05, 7.895], [7.331, 0.153, 13.31], [4.17, 8.981, 10.221], [9.33, 3.196, 12.406], [1.668, 2.185, 2.637], [13.923, 14.198, 0.488], [14.133, 7.287, 3.694], [5.755, 9.266, 6.701], [13.308, 2.902, 4.366], [12.221, 0.422, 7.786], [10.824, 9.454, 8.651], [9.469, 9.159, 12.651], [3.288, 12.452, 0.973], [3.162, 5.782, 1.332], [10.511, 13.252, 13.971], [2.14, 10.453, 7.091], [6.277, 11.153, 12.828], [3.642, 0.222, 6.37], [12.361, 4.865, 12.212], [4.228, 6.647, 10.503], [0.437, 1.777, 12.372], [14.046, 5.578, 8.96], [8.555, 11.888, 10.701], [0.946, 7.282, 9.455], [10.595, 3.381, 9.203], [14.19, 5.695, 2.015], [10.597, 11.231, 0.59], [4.146, 8.098, 13.708], [3.493, 0.387, 13.469], [8.309, 8.121, 10.944], [12.772, 10.592, 4.106], [3.904, 1.547, 2.86], [5.35, 3.468, 9.905], [10.707, 12.425, 9.817], [8.38, 1.226, 11.502], [0.672, 10.072, 11.824], [6.044, 13.332, 3.381], [7.805, 1.994, 7.266], [11.915, 6.65, 13.633], [10.118, 4.207, 2.028], [12.185, 2.737, 7.575], [8.792, 5.574, 0.608], [3.398, 4.04, 12.795], [4.72, 9.05, 1.188], [8.704, 9.582, 4.395], [1.943, 13.365, 10.313], [10.605, 8.452, 5.387], [13.121, 9.894, 8.481], [1.301, 1.769, 8.575], [2.389, 7.254, 7.588], [5.782, 11.152, 4.324], [9.775, 12.908, 4.447], [9.698, 4.918, 4.196], [5.938, 5.725, 7.167], [11.601, 11.986, 5.604], [11.61, 2.885, 13.225], [7.38, 7.631, 7.279], [10.366, 0.646, 4.714], [5.244, 4.816, 1.716], [1.021, 12.358, 6.298], [12.969, 2.456, 2.095], [14.001, 11.867, 0.814]]}}, "run_times": ["melt and quench on a learned NEP in LAMMPS, and an anneal on PET-MAD-S 1.6, 6 runs (100 atoms): 725 to 1,108 s each on 4 vCPUs (AMD EPYC, Intel Xeon).", "r²SCAN+rVV10 relaxation in VASP, 6 runs (100 atoms): 564 to 3,057 s each on 16 vCPUs (AMD EPYC, Intel Xeon).", "r²SCAN response to a field in VASP, 3 runs (100 atoms): 1,364 to 3,310 s each on 16 vCPUs (AMD EPYC, Intel Xeon).", "r²SCAN+rVV10 force constants in VASP, 3 runs (100 atoms): 422 to 781 s each on 16 vCPUs (AMD EPYC, Intel Xeon).", "r²SCAN+rVV10 elastic constants in VASP, 5 runs (100 atoms): 684 to 1,525 s each on 16 vCPUs (AMD EPYC, Intel Xeon).", "HSE06 levels in VASP, 4 runs (100 atoms): 198 to 472 s each on 16 vCPUs (AMD EPYC, Intel Xeon).", "r²SCAN optical spectrum in VASP, 4 runs (100 atoms): 577 to 844 s each on 16 vCPUs (AMD EPYC, Intel Xeon).", "r²SCAN response to a field in VASP, with no result: 3,125 s on 16 vCPUs (Intel Xeon).", "r²SCAN+rVV10 elastic constants in VASP, with no result: 1,231 s on 16 vCPUs (AMD EPYC)."]}